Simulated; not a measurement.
{"formula": "TaV2Al4", "space_group": "I4/mmm", "property": "magnetic ground state among collinear orders", "method": {"name": "r²SCAN", "program": "dft", "known_error": "On metals of V to Ni other than oxides and halides in our tests, it told rightly whether a magnet has a net moment or is an antiferromagnet in 82 of 96, made strong magnets' net moments 14% too large on average, and gave moments to 13 of 22 that have no magnetic order. Its competing phases and elements may have used any of our builds. Put on one zero, their energies agreed within 0.13 meV per atom in nine of ten, but about one magnetic run in fifty ended in another state."}, "notes": ["The moments are spins alone, and a site's is that within a sphere whose radius is about 0.4 of its atom's shortest bond.", "The values with spin–orbit coupling rest on a further run, with no atom moved and the spins started along c. All the others leave it out.", "Plain r²SCAN's moments in the antiferromagnetic metals that we tested were about right where the measured ones are large, but 1 to 2 μB too high where those are about 2 μB or less. Plain r²SCAN also gives moments, small or large, to many metals that have no magnetic order."], "caution": "Some of these results are doubtful; see the notes after them.", "structure": {"cell": {"a": 6.461, "c": 5.094}, "sites": [["Ta", "2a", 0, 0, 0], ["V", "4d", 0, 0.5, 0.25], ["Al", "8h", 0.3019, 0.3019, 0]], "relaxed_in": "r²SCAN", "starting_structure": "a calculated one from the Alexandria database"}, "values": {"magnetic_order": "antiferromagnetic", "kind_of_order_is_decided_in_this_method": true, "net_moment_μB_per_formula_unit": 0.0, "site_moments_μB": {"V": [1.48, -1.48]}, "with_spin_orbit": {"sizes_of_spin_moments_μB": {"V": 1.47}}, "without_it_on_the_same_k_points": {"sizes_of_spin_moments_μB": {"V": 1.48}}, "list_of_orders": [{"order": "the ground state's order (spins opposed in all of the V–V pairs at 2.52 Å and none at 4.55 Å)", "energy_meV_per_magnetic_atom": -140}, {"order": "spins opposed in all of the V–V pairs at 2.52 Å and half at 4.55 Å (1.2 μB on V)", "energy_meV_per_magnetic_atom": -56}, {"order": "spins opposed in half of the V–V pairs at 2.52 Å and half at 4.55 Å (0.6 μB on V)", "energy_meV_per_magnetic_atom": -11.7}, {"order": "spins opposed in none of the V–V pairs at 2.52 Å and half at 4.55 Å (0.5 μB on V)", "energy_meV_per_magnetic_atom": -8.1}, {"order": "parallel spins (0.3 μB on V)", "energy_meV_per_magnetic_atom": 0}]}, "ground_state": {"method": "r²SCAN", "program": "dft", "energy_above_hull_meV_per_atom": 42}, "notes_on_the_results": {"notes": ["By their coarse meshes of k-points, the list's energies can be several meV off.", "Spins are opposed in all of the V–V pairs at 2.55 Å. The spins form alternating (001) layers, 2.5 Å apart.", "This is the lowest state found from ten collinear starts. The list's distances and energies, per V, are from rougher runs with fewer k-points, on the structure relaxed from parallel spins. With the two compared states relaxed and with the full k-points, this state lies 145 meV per V below parallel spins. The list leaves out further states, from −6.4 up."]}}